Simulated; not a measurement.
{"formula": "Cs3RbCd2Sn2", "space_group": "Pm", "property": "Mössbauer parameters", "of": {"nucleus": "119Sn"}, "method": {"name": "r²SCAN", "program": "dft", "known_error": "In our tests its isomer shifts missed 27 measured ones by 0.12 mm/s on average, and its splittings were typically a quarter off, and too large for tin(II)."}, "notes": ["The parameters are for atoms at rest. Velocities are for the γ ray of 23.87 keV. The splitting has the sign of eQVzz, for the excited level's tabulated quadrupole moment Q of −132 mb (Stone, IAEA, INDC(NDS)-0833, 2021). A site's number counts its element's sites in the structure's order.", "The isomer shift is against CaSnO₃ or SnO₂, from the density at the nucleus by a straight line that is fitted to the measured shifts of 27 sites. How well it ranks similar crystals hasn't been tested.", "Spin–orbit coupling is left out, which can move the gradients at and beside Sn. In our tests it moved some heavy elements' by next to nothing, and Bi's in Bi₂Se₃ by over half."], "caution": "The crystal's structure or ground state is in some doubt; see the notes after the results.", "structure": {"cell": {"a": 7.262, "b": 6.952, "c": 7.577, "beta": 107.23}, "sites": [["Cs", "1a", 0, 0, 0], ["Cs", "1a", 0.345, 0, 0.6722], ["Cs", "1b", 0.0641, 0.5, 0.3619], ["Rb", "1b", 0.7245, 0.5, 0.6925], ["Cd", "2c", 0.5315, 0.249, 0.1864], ["Sn", "1a", 0.7741, 0, 0.4346], ["Sn", "1b", 0.3028, 0.5, 0.9288]], "relaxed_in": "r²SCAN", "starting_structure": "a calculated one from the Open Quantum Materials Database"}, "values": {"sites": {"Sn1": {"isomer_shift_mm_per_s": 2.08, "quadrupole_splitting_mm_per_s": 0.48, "Vzz_1e21_V_per_m2": -5.56, "asymmetry": 0.49, "Vzz_axis": "at 86° to its shortest bond (to Cd)"}, "Sn2": {"isomer_shift_mm_per_s": 2.08, "quadrupole_splitting_mm_per_s": -0.36, "Vzz_1e21_V_per_m2": 4.02, "asymmetry": 0.76, "Vzz_axis": "at 41° to its shortest bond (to Cd)"}}, "mean_isomer_shift_mm_per_s": 2.08}, "ground_state": {"method": "r²SCAN", "program": "dft", "energy_above_hull_meV_per_atom": 2, "magnetic_order": "none"}, "notes_on_the_results": {"notes": ["By Löwdin's projections, Sn1's valence shell holds 1.63 s and 3.60 p electrons, of which the p orbital along the axis of Vzz holds 1.25 electrons, and the two across it 1.17 each on average; Sn2's valence shell holds 1.63 s and 3.60 p electrons, of which the p orbital along the axis of Vzz holds 1.19 electrons, and the two across it 1.20 each on average. These counts move charge from anions to cations, so they compare only between sites with like neighbours, and to about 0.03 electron. In our tests an imbalance of under 0.2 electron followed the gradient poorly. In a few test crystals an s electron was worth about +3.6 mm/s of shift, and a p electron −0.4.", "The remaining notes are on the crystal's structure and ground state.", "In r²SCAN, a gap as narrow as this crystal's is often half the real one, or less."]}, "run_times": {"this_property": ["r²SCAN single point with electric field gradients (8 atoms, 120 k-points): 61 s on 4 vCPUs (Intel Xeon).", "r²SCAN single point (8 atoms, 120 k-points): 75 s on 4 vCPUs (Intel Xeon).", "Together these used 9.1 vCPU-minutes."]}}